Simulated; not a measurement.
{"formula": "ZrMo2O8", "space_group": "P-3m1", "property": "Seebeck coefficient against doping and temperature", "of": {"carriers": "holes"}, "method": {"name": "Boltzmann equation at a constant relaxation time, on r²SCAN's bands with spin–orbit coupling and without rVV10", "program": "The DFT code and BoltzTraP2 26.3.1"}, "notes": ["BoltzTraP2 interpolated the bands from 85 k-points that symmetry leaves distinct, and misses further points near the edges by about 2 meV.", "Each mass is that of one parabolic band with as many holes and the same conductivity or Seebeck coefficient.", "The values without an axis are for grains of all orientations side by side.", "While one sign of carrier conducts, the coefficient depends on how the relaxation time changes with energy, and not on its length. The second set of values has scattering in proportion to the density of states, which in doped crystals missed measurements by more, nearly always falling short, and sometimes had the wrong sign.", "Doping only moves the Fermi level in the static crystal's bands, which is crude at 10²¹ per cm³. Phonon drag and polarons are left out, and whether the crystal can be so doped or so heated isn't calculated.", "The remaining notes are on the crystal's structure and ground state.", "In a wide-gap oxide of Ti, V, Nb, Ta, Mo or W, the gap in r²SCAN+rVV10 is typically 0 to 15% below the measured edge of absorption, by our tests."], "caution": "Some of these results are doubtful; see the notes after them.", "values": {"net_doping_per_cm3": [1e+18, 1e+19, 1e+20, 1e+21], "seebeck_coefficient_microvolt_per_K": {"300 K": [779, 581, 383, 190], "600 K": [849, 650, 452, 255], "900 K": [890, 691, 493, 296]}, "seebeck_coefficient_with_scattering_by_density_of_states_microvolt_per_K": {"300 K": [732, 534, 337, 152], "600 K": [818, 620, 422, 227], "900 K": [867, 669, 470, 274]}, "seebeck_coefficient_by_axis_microvolt_per_K": {"a": {"300 K": [778, 579, 382, 189], "600 K": [849, 650, 452, 256], "900 K": [892, 694, 496, 299]}, "c": {"300 K": [783, 584, 386, 193], "600 K": [849, 650, 452, 255], "900 K": [882, 684, 486, 288]}}, "conductivity_over_relaxation_time_1e18_per_ohm_m_s": {"300 K": [0.0072, 0.072, 0.71, 6.6], "600 K": [0.005, 0.05, 0.49, 4.7], "900 K": [0.0039, 0.039, 0.38, 3.7]}, "conductivity_over_relaxation_time_by_axis_1e18_per_ohm_m_s": {"a": {"300 K": [0.0078, 0.078, 0.78, 7.1], "600 K": [0.0053, 0.053, 0.53, 5.1], "900 K": [0.0042, 0.042, 0.42, 4.0]}, "c": {"300 K": [0.006, 0.06, 0.59, 5.5], "600 K": [0.0042, 0.042, 0.42, 4.0], "900 K": [0.0032, 0.032, 0.32, 3.1]}}, "fermi_level_below_the_valence_band_top_eV": {"300 K": [-0.18, -0.12, -0.06, 0.01], "600 K": [-0.41, -0.29, -0.17, -0.05], "900 K": [-0.66, -0.49, -0.31, -0.12]}, "conductivity_mass_in_electron_masses": {"300 K": [3.9, 3.9, 3.9, 4.3], "600 K": [5.7, 5.7, 5.7, 6.0], "900 K": [7.3, 7.3, 7.3, 7.6]}, "seebeck_mass_in_electron_masses": {"300 K": [9.1, 9.1, 9.1, 8.8], "600 K": [7.8, 7.8, 7.8, 7.6], "900 K": [7.2, 7.2, 7.2, 7.1]}, "highest_power_factor_over_relaxation_time_1e10_W_per_m_K2_s": {"300 K": 24, "600 K": 31, "900 K": 32}, "doping_at_that_power_factor_per_cm3": {"300 K": 1e+21, "600 K": 1e+21, "900 K": 1e+21}, "seebeck_coefficient_at_that_power_factor_microvolt_per_K": {"300 K": 190, "600 K": 255, "900 K": 296}, "gap_of_these_bands_eV": 3.58}, "structure": {"cell": {"a": 5.922, "c": 5.526}, "sites": [["Zr", "1a", 0, 0, 0], ["Mo", "2d", "1/3", "2/3", 0.3111], ["O", "2d", "1/3", "2/3", 0.6188], ["O", "6i", 0.1677, 0.8323, 0.2109]], "relaxed_in": "r²SCAN+rVV10", "starting_structure": "a calculated one from the Materials Project"}, "ground_state": {"method": "r²SCAN+rVV10", "program": "dft", "energy_above_hull_meV_per_atom": 33, "magnetic_order": "none"}, "notes_on_the_results": {"notes": ["The bands have a gap of 3.58 eV, against a gap of 3.62 eV without spin–orbit coupling.", "Within 0.3 eV of their top, the valence bands have maxima at a point near k = (0, 0.33, 0.18) (6 valleys), at Γ (one valley, 0.07 eV lower), at Γ (one valley, 0.10 eV lower), at Γ (one valley, 0.12 eV lower) and further off at other points. Here k is in the reciprocal axes of the conventional cell. Valleys with a barrier of under 15 meV between them count as one.", "The highest power factor is sought among the dopings of 10¹⁷ to 10²¹ per cm³ that give the coefficient the carriers' own sign, and leave the Fermi level within 0.5 eV of the gap. At 300, 600 and 900 K it is still rising at one of those limits.", "The remaining notes are on the crystal's structure and ground state.", "The crystal lies 33 meV per atom above another structure of this formula, a measured one (COD 1540280) in space group C2/c."], "on_the_method": {"known_error": "In our only tests with gaps over 1 eV in r²SCAN, on three oxides and TiCoSb, whose gaps reach 2.2 eV, it fell short of all 14 measured coefficients, typically by a third."}}, "run_times": {"this_property": ["r²SCAN single point, 2 runs (11 atoms): 7 s (4×4×4 k-mesh) and 12 s (336 k-points) on 4 vCPUs (AMD EPYC).", "r²SCAN single point with band energies, 2 runs (11 atoms, 4×4×4 k-mesh): 9 s (bands at 52 k-points) and 10 s (bands at 15 k-points) on 4 vCPUs (AMD EPYC).", "r²SCAN+SOC single point with band energies, 2 runs (11 atoms, 4×4×4 k-mesh): 9 s (bands at 42 k-points) and 19 s (bands at 83 k-points) on 16 vCPUs (AMD EPYC).", "BoltzTraP2, band interpolation and Boltzmann transport (11 atoms, 13 bands, 85 irreducible k-points): 5 s on 4 vCPUs (AMD EPYC).", "BoltzTraP2, band interpolation and search for valleys (11 atoms, 13 bands, 85 irreducible k-points): 2 s on 4 vCPUs (AMD EPYC).", "Together these used 10 vCPU-minutes."]}}